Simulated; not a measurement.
{"material": "amorphous SiO₂/largely crystalline HfO₂ with an oxide layer of 50% Ga and 50% Li", "family": "dipole layers between amorphous silica and largely crystalline hafnia", "design": {"dopant": "Li", "codopant": "Ga", "share": 50}, "added_cations_1e14_per_cm2": {"Ga": 3.63, "Li": 3.63}, "method": "Learned potentials made this structure. NEP89 quenched the two films, and PET-MAD relaxed them, and then, with every mass set to 25 u, melted the middle of the stack at 5000 K, held it at 3200 K for 4.5 ps, cooled it to 1400 K in 9 ps and then to 100 K, and relaxed it. r²SCAN at 500 eV (PAW, Γ point, dipole correction) then relaxed it for up to 12 steps, towards 0.12 eV/Å. Atoms tagged 0 stayed where the potentials put them, and those tagged 2 moved as one body. The undoped stacks' and crystalline oxides' values were calculated beforehand in the DFT code, with the same PAW files. A threshold shift is the vacuum step of a blank, which is the same stack with a layer of HfO₂, less this stack's.", "check_against_measurements": "This method missed its check: for six elements, differences between mean shifts were 0.32 V off, where 0.25 was allowed and predicting no change gives 0.44. That supports a large change's direction, and not its size. The other quantities are unchecked. No measured shift was compared for Ga. No measured shift was compared for Li.", "limits": "There is no silicon channel, gate metal or fixed charge, and the layer was put at the interface by hand. The potentials have no explicit long-range electrostatics. PET-MAD's energies favour large dipoles more than r²SCAN's do, so it probably exaggerates differences between layers. The slab's free faces can set its gap. The melt's height is fixed by an assumed volume for each oxide, which the added thickness mostly repeats.", "note": "This is one small glass. Its step scatters from glass to glass by 0.6 to 1.2 V, depending on the layer, so only the mean of many is a prediction. A state's shares are as the DFT code divides it among the atoms, and another division would give other shares.", "zero_of_the_shifts": "The blank only adds HfO₂ to HfO₂, which should shift nothing, yet its vacuum step lies 0.26 ± 0.05 V from that of the stack with no layer, for an unknown cause. So the zero of these shifts is unsure by about that much, and those from the blank were mostly more negative than the measured ones.", "threshold_shift_of_all_cells_V": {"mean": -0.603, "standard_error": 0.082, "cells": 127, "mean_from_the_stack_with_no_layer": -0.336}, "r2SCAN": {"vacuum_step_hafnia_less_silica_eV": -0.459, "slab_gap_eV": 4.034, "highest_filled_state_shares": {"Si": 0.01, "O": 0.95, "Hf": 0.03, "Li": 0.0, "Ga": 0.01}, "lowest_empty_state_shares": {"Si": 0.19, "O": 0.61, "Hf": 0.08, "Li": 0.03, "Ga": 0.08}, "threshold_shift_V": -1.325, "largest_force_left_eV_per_angstrom": 0.086, "dopants": {"Ga": {"effective_coordination_number": 4.31, "oxygen_bond_angstrom": 1.9, "share_of_its_oxygens_on_Si": 0.53, "share_of_its_oxygens_on_Hf": 0.4}, "Li": {"effective_coordination_number": 2.86, "oxygen_bond_angstrom": 1.942, "share_of_its_oxygens_on_Si": 0.69, "share_of_its_oxygens_on_Hf": 0.31}}, "Si_O_Si_bridges": 42, "oxygens_on_one_Si": 12, "O_O_bonds": 0}, "structure_from_the_learned_potentials": {"cell_angstrom": [10.5, 10.5, 28.0], "elements": "Si Si Si O O Si O Si O O O O O Si O Si O Si O O O Si O O Si O O O O O Si Si Si O Si Si O Si O O O O Si O Si O O O O O Si Si O O O Si Si O O O Si O O Si O O O O O O O O O O Hf O Hf Hf Hf O O Hf O O O O O O Hf Hf O Hf Hf O O Hf Hf O O Hf Hf Hf O O O Hf O Hf O Hf Hf O O O O O Hf O O Hf O O O O O O O O O O Hf O O O O O Hf O O Hf O O O Hf Li O O O Li Ga O Li O O Li Ga O Ga Ga O", "tags": "0111111110000101010111011111001000110011111001111100000000010000100101112111222211211221122121221212212121112212111211221111212112112221212222211111111111111111", "positions_angstrom": [[6.223, 4.49, 6.542], [6.024, 4.373, 9.636], [8.308, 2.646, 10.67], [4.615, 2.424, 12.678], [0.049, 7.671, 10.83], [1.202, 4.018, 11.309], [1.2, 4.454, 9.634], [10.339, 6.694, 12.127], [0.933, 7.25, 13.24], [4.187, 0.811, 5.891], [7.568, 8.087, 5.993], [6.368, 3.982, 8.07], [7.666, 4.291, 5.794], [5.323, 9.855, 11.218], [9.73, 7.758, 7.474], [5.22, 1.152, 13.566], [4.166, 2.169, 8.085], [8.324, 1.871, 13.763], [9.373, 4.705, 7.728], [8.605, 2.316, 12.194], [5.006, 10.238, 12.743], [2.004, 8.55, 13.024], [4.89, 8.663, 6.346], [1.089, 9.816, 13.507], [8.089, 7.156, 14.059], [6.25, 5.942, 10.051], [6.49, 7.067, 13.72], [6.872, 10.153, 10.818], [3.679, 10.112, 8.185], [10.27, 10.38, 7.202], [7.437, 0.058, 9.358], [9.988, 9.17, 8.216], [6.169, 7.696, 6.802], [6.127, 0.39, 8.367], [5.318, 7.237, 9.487], [4.279, 3.839, 11.916], [9.416, 6.224, 5.444], [9.2, 7.764, 5.939], [9.47, 3.51, 9.968], [0.844, 2.456, 11.442], [3.137, 8.09, 14.018], [0.202, 5.133, 11.922], [0.958, 9.022, 10.519], [8.571, 9.499, 8.893], [10.389, 3.931, 8.741], [3.986, 6.654, 8.927], [8.299, 1.407, 9.629], [6.977, 3.512, 10.602], [2.701, 4.264, 11.871], [8.805, 6.866, 12.574], [9.216, 4.729, 6.098], [3.746, 9.859, 6.565], [6.428, 7.874, 8.425], [5.076, 3.48, 5.936], [2.205, 9.547, 6.024], [0.645, 10.102, 5.868], [0.906, 2.618, 6.199], [0.977, 9.071, 8.836], [0.717, 1.18, 5.396], [4.566, 3.907, 10.252], [3.995, 2.358, 6.465], [5.842, 6.102, 6.504], [2.51, 2.918, 6.073], [4.596, 0.791, 8.848], [4.455, 0.532, 10.42], [0.59, 2.769, 7.819], [10.373, 3.712, 5.522], [0.396, 10.447, 11.027], [10.183, 8.895, 5.173], [5.151, 8.293, 10.763], [6.816, 1.258, 13.792], [2.31, 8.731, 11.423], [9.779, 4.648, 21.004], [6.231, 0.945, 17.089], [8.016, 4.434, 16.207], [5.118, 5.033, 12.582], [1.03, 0.513, 21.298], [6.279, 8.421, 22.394], [2.775, 3.175, 22.397], [6.279, 9.895, 21.005], [4.507, 6.256, 18.969], [9.91, 1.8, 18.498], [6.278, 1.923, 20.812], [0.995, 5.876, 19.193], [5.743, 8.862, 17.667], [4.527, 1.878, 22.77], [1.028, 1.883, 22.77], [4.498, 3.355, 18.768], [6.235, 2.082, 18.69], [9.778, 3.177, 22.397], [2.78, 9.898, 21.011], [9.646, 7.131, 18.73], [6.275, 3.174, 22.396], [9.648, 5.877, 17.194], [1.028, 7.131, 22.77], [9.782, 8.426, 22.399], [4.616, 10.302, 17.109], [2.779, 1.925, 20.811], [6.007, 4.232, 15.387], [4.528, 0.511, 21.296], [4.526, 5.76, 21.29], [1.21, 9.828, 17.464], [6.282, 7.172, 20.808], [6.417, 6.098, 17.041], [8.024, 1.878, 22.768], [2.159, 6.683, 15.247], [4.011, 5.864, 15.392], [2.847, 2.2, 18.593], [8.029, 7.128, 22.763], [1.028, 5.765, 21.294], [6.496, 7.266, 18.596], [1.024, 4.325, 22.823], [8.059, 1.099, 19.114], [2.645, 0.832, 16.947], [8.224, 8.422, 18.378], [4.527, 4.32, 22.818], [0.723, 4.697, 17.247], [2.332, 6.126, 17.175], [9.784, 1.928, 20.813], [2.779, 8.424, 22.397], [4.455, 0.72, 19.006], [6.753, 3.693, 17.726], [0.798, 8.598, 15.862], [1.126, 0.681, 19.145], [8.027, 4.321, 22.819], [8.022, 5.991, 19.286], [9.781, 9.898, 21.01], [0.828, 8.398, 18.78], [9.524, 3.331, 17.26], [6.278, 4.645, 21.005], [2.635, 7.247, 18.749], [10.029, 0.389, 17.042], [4.53, 7.126, 22.763], [2.777, 7.175, 20.81], [9.789, 7.177, 20.811], [3.15, 3.325, 16.657], [8.027, 5.76, 21.292], [1.12, 3.16, 18.593], [2.775, 4.648, 21.008], [8.028, 0.51, 21.297], [4.53, 9.568, 22.822], [8.027, 9.57, 22.822], [1.031, 9.574, 22.827], [4.909, 4.698, 17.108], [0.366, 1.378, 9.904], [8.456, 3.055, 14.8], [8.422, 5.89, 14.949], [1.055, 5.083, 15.295], [7.651, 10.057, 17.675], [0.72, 1.087, 12.789], [1.708, 2.006, 14.031], [6.428, 6.424, 11.924], [8.59, 8.603, 14.569], [9.561, 0.749, 13.894], [3.042, 5.216, 9.383], [2.834, 2.017, 15.374], [4.402, 0.978, 14.976], [10.102, 9.567, 14.752], [5.466, 5.636, 14.302], [3.097, 8.848, 17.599]]}, "structure_after_r2SCAN": {"cell_angstrom": [10.5, 10.5, 28.0], "elements": "Si Si Si O O Si O Si O O O O O Si O Si O Si O O O Si O O Si O O O O O Si Si Si O Si Si O Si O O O O Si O Si O O O O O Si Si O O O Si Si O O O Si O O Si O O O O O O O O O O Hf O Hf Hf Hf O O Hf O O O O O O Hf Hf O Hf Hf O O Hf Hf O O Hf Hf Hf O O O Hf O Hf O Hf Hf O O O O O Hf O O Hf O O O O O O O O O O Hf O O O O O Hf O O Hf O O O Hf Li O O O Li Ga O Li O O Li Ga O Ga Ga O", "tags": "0111111110000101010111011111001000110011111001111100000000010000100101112111222211211221122121221212212121112212111211221111212112112221212222211111111111111111", "positions_angstrom": [[6.223, 4.49, 6.542], [6.012, 4.37, 9.633], [8.293, 2.636, 10.598], [4.63, 2.43, 12.583], [0.115, 7.603, 10.756], [1.178, 3.984, 11.29], [1.194, 4.461, 9.62], [10.371, 6.664, 12.074], [1.047, 7.152, 13.123], [4.187, 0.811, 5.891], [7.568, 8.087, 5.993], [6.368, 3.982, 8.07], [7.666, 4.291, 5.794], [5.328, 9.835, 11.191], [9.73, 7.758, 7.474], [5.247, 1.162, 13.459], [4.166, 2.169, 8.085], [8.363, 1.765, 13.624], [9.373, 4.705, 7.728], [8.642, 2.24, 12.079], [4.993, 10.216, 12.702], [2.058, 8.508, 12.997], [4.89, 8.663, 6.346], [1.122, 9.733, 13.531], [8.141, 7.127, 14.036], [6.239, 5.937, 10.041], [6.531, 7.069, 13.709], [6.872, 10.154, 10.795], [3.679, 10.112, 8.185], [10.27, 10.38, 7.202], [7.439, 0.061, 9.339], [9.988, 9.17, 8.216], [6.169, 7.696, 6.802], [6.127, 0.39, 8.367], [5.32, 7.22, 9.464], [4.259, 3.86, 11.876], [9.416, 6.224, 5.444], [9.2, 7.764, 5.939], [9.445, 3.53, 9.942], [0.858, 2.416, 11.367], [3.236, 7.996, 13.914], [0.143, 5.083, 11.884], [0.978, 8.983, 10.506], [8.571, 9.499, 8.893], [10.389, 3.931, 8.741], [3.98, 6.667, 8.9], [8.291, 1.421, 9.532], [6.94, 3.471, 10.58], [2.675, 4.268, 11.846], [8.885, 7.002, 12.551], [9.216, 4.729, 6.098], [3.746, 9.859, 6.565], [6.428, 7.874, 8.425], [5.076, 3.48, 5.936], [2.205, 9.547, 6.024], [0.645, 10.102, 5.868], [0.906, 2.618, 6.199], [0.977, 9.071, 8.836], [0.717, 1.18, 5.396], [4.536, 3.927, 10.211], [3.995, 2.358, 6.465], [5.842, 6.102, 6.504], [2.51, 2.918, 6.073], [4.596, 0.791, 8.848], [4.447, 0.508, 10.408], [0.59, 2.769, 7.819], [10.373, 3.712, 5.522], [0.375, 10.395, 11.016], [10.183, 8.895, 5.173], [5.177, 8.257, 10.766], [6.839, 1.213, 13.641], [2.341, 8.747, 11.393], [9.909, 4.331, 20.737], [6.366, 0.668, 16.808], [8.161, 4.28, 16.063], [5.08, 5.071, 12.529], [1.16, 0.196, 21.03], [6.409, 8.104, 22.127], [2.905, 2.857, 22.129], [6.409, 9.578, 20.738], [4.626, 5.924, 18.663], [10.027, 1.485, 18.206], [6.409, 1.605, 20.544], [1.134, 5.548, 18.951], [5.903, 8.603, 17.401], [4.657, 1.561, 22.502], [1.159, 1.566, 22.502], [4.628, 3.025, 18.478], [6.381, 1.782, 18.417], [9.909, 2.859, 22.129], [2.91, 9.581, 20.743], [9.818, 6.802, 18.455], [6.406, 2.856, 22.129], [9.813, 5.538, 16.929], [1.159, 6.814, 22.503], [9.912, 8.108, 22.131], [4.749, 10.044, 16.864], [2.909, 1.608, 20.544], [6.086, 4.038, 15.196], [4.659, 0.194, 21.029], [4.657, 5.442, 21.022], [1.408, 9.49, 17.253], [6.412, 6.854, 20.54], [6.589, 5.845, 16.831], [8.155, 1.561, 22.5], [2.216, 6.479, 15.021], [4.118, 5.72, 15.336], [2.94, 1.92, 18.389], [8.16, 6.811, 22.496], [1.158, 5.447, 21.026], [6.673, 7.026, 18.364], [1.155, 4.008, 22.556], [8.202, 0.787, 18.824], [2.765, 0.584, 16.741], [8.398, 8.12, 18.115], [4.658, 4.002, 22.55], [0.926, 4.344, 16.965], [2.276, 5.965, 16.927], [9.915, 1.61, 20.545], [2.91, 8.106, 22.129], [4.597, 0.421, 18.75], [6.893, 3.43, 17.516], [0.925, 8.264, 15.711], [1.206, 0.354, 18.869], [8.157, 4.003, 22.551], [8.174, 5.697, 19.015], [9.911, 9.58, 20.742], [0.985, 8.1, 18.585], [9.667, 3.018, 17.018], [6.408, 4.328, 20.737], [2.767, 6.954, 18.505], [10.218, 0.053, 16.617], [4.66, 6.809, 22.496], [2.908, 6.858, 20.542], [9.92, 6.86, 20.543], [3.019, 3.192, 16.533], [8.158, 5.443, 21.024], [1.197, 2.837, 18.424], [2.906, 4.33, 20.74], [8.159, 0.192, 21.029], [4.661, 9.251, 22.554], [8.158, 9.252, 22.555], [1.161, 9.256, 22.559], [5.042, 4.466, 16.937], [0.402, 1.336, 9.883], [8.556, 2.944, 14.643], [8.452, 5.75, 14.76], [1.204, 4.816, 15.006], [7.703, 9.667, 17.273], [0.693, 0.965, 12.706], [1.716, 1.903, 13.887], [6.103, 6.649, 11.918], [8.637, 8.51, 14.72], [9.543, 0.614, 13.748], [3.021, 5.24, 9.4], [2.827, 1.861, 15.233], [4.458, 0.985, 14.867], [10.132, 9.547, 14.866], [5.599, 5.56, 14.262], [3.265, 8.584, 17.409]]}, "run_times": ["melt and quench of 2 cells with the learned potential PET-MAD, 64 runs (160 atoms): 3,092 to 6,317 s each on 4 vCPUs (AMD EPYC, Intel Xeon).", "r²SCAN relaxation, 128 runs (160 atoms): 94 to 675 s each on 16 vCPUs (AMD EPYC, Intel Xeon).", "HSE06 single point, 4 runs (160 atoms): 408 to 799 s each on 16 vCPUs (AMD EPYC, Intel Xeon)."]}